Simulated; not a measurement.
{"formula": "MgAg14Ge", "space_group": "Amm2", "property": "relaxed structure and formation energy", "method": {"name": "r²SCAN", "program": "dft", "known_error": "On alloys and other crystals with few anions or none in our tests, it missed measured formation enthalpies by 0.05 eV per atom and volumes by 1.5% on average. Its competing phases and elements may have used any of our builds. Put on one zero, their energies agreed within 0.13 meV per atom in nine of ten, but about one magnetic run in fifty ended in another state."}, "notes": ["A learned potential took the relaxation's first steps, and DFT finished it. No distortion of lower symmetry was looked for, except any that an order of spins or orbitals brings, so the crystal may be unstable against one.", "The hull is built from a list of measured and predicted phases of these elements, in the same method. Most of those were relaxed by a learned potential and then loosely by DFT, which in a few left the potential's cell as it was.", "In our tests the cohesive energies of 22 transition metals missed by 0.4 eV per atom on average, and a compound carries its elements' errors in proportion.", "The states at the Fermi level are averaged over about 0.1 eV.", "A label such as Ag1 counts that element's sites, in the structure's order.", "The formation energy is relative to hcp Mg, fcc Ag and diamond Ge.", "Our list of phases has no other structure of this formula, so none was compared."], "values": {"formation_energy_eV_per_atom": 0.002, "energy_above_hull_meV_per_atom": 35, "cohesive_energy_eV_per_atom": 2.86, "band_gap_eV": 0.0, "states_at_fermi_level_per_eV_per_atom": 0.28, "unenhanced_sommerfeld_coefficient_mJ_per_K2_per_mol_of_atoms": 0.67, "density_g_per_cm3": 9.6, "volume_Å3_per_atom": 17.36, "magnetic_order": "none", "dimensions_of_bonding": 3, "is_polar": true, "nearest_neighbours_Å": {"Ag–Ge": 2.88, "Ag–Ag": 2.89, "Mg–Ag": 2.9}, "neighbours": {"Mg": "10 Ag (6 at 2.90 and 4 at 2.92 Å) and 2 Ge at 2.91 Å [anticuboctahedron]", "Ag1, Ag2 and Ag6": "12 Ag at 2.89 to 2.92 Å [anticuboctahedron]", "Ag3": "11 Ag (2 at 2.90 and 9 at 2.91 Å) and 1 Ge at 2.93 Å [cuboctahedron]", "Ag4": "11 Ag (2 at 2.89, 1 at 2.90 and 8 at 2.91 Å) and 1 Mg at 2.92 Å [cuboctahedron]", "Ag5": "2 Ge at 2.88 and 2.94 Å, 2 Mg at 2.90 and 2.92 Å and 8 Ag (3 at 2.90 and 5 at 2.91 Å)", "Ag7": "10 Ag at 2.89 to 2.92 Å, 1 Ge at 2.89 Å and 1 Mg at 2.90 Å [cuboctahedron]", "Ge": "10 Ag at 2.88 to 2.94 Å and 2 Mg at 2.91 Å [anticuboctahedron]"}, "lowest_mixture_of_other_formulas": [{"formula": "Ag", "share_of_atoms": 0.875}, {"formula": "Mg2Ge", "space_group": "Fm-3m", "share_of_atoms": 0.094, "formation_energy_eV_per_atom": -0.351, "structure_is_from": "the Materials Project"}, {"formula": "Ge", "share_of_atoms": 0.031}], "energy_above_that_mixture_meV_per_atom": 35}, "structure": {"cell": {"a": 9.479, "b": 5.813, "c": 10.084}, "sites": [["Mg", "2a", 0, 0, 0], ["Ag", "2b", 0.5, 0, 0.1672], ["Ag", "2b", 0.5, 0, 0.6661], ["Ag", "4c", 0.2495, 0, 0.3335], ["Ag", "4c", 0.2517, 0, 0.8333], ["Ag", "4d", 0, 0.2494, 0.7513], ["Ag", "4e", 0.5, 0.2495, 0.4169], ["Ag", "8f", 0.2498, 0.2487, 0.0832], ["Ge", "2a", 0, 0, 0.5042]], "relaxed_in": "r²SCAN", "before_relaxation": {"source": "a calculated one from the Alexandria database", "space_group": "Amm2", "cell": {"a": 9.568, "b": 5.909, "c": 10.158}, "sites": [["Mg", "2a", 0, 0, 0], ["Ag", "2b", 0.5, 0, 0.1642], ["Ag", "2b", 0.5, 0, 0.6631], ["Ag", "4c", 0.2496, 0, 0.3316], ["Ag", "4c", 0.2511, 0, 0.8315], ["Ag", "4d", 0, 0.2493, 0.751], ["Ag", "4e", 0.5, 0.2492, 0.4141], ["Ag", "8f", 0.2491, 0.2487, 0.0812], ["Ge", "2a", 0, 0, 0.5044]]}}, "notes_on_the_results": {"notes": ["No lower state came from starting with parallel spins."]}, "run_times": {"relaxation_and_ground_state": ["The learned potential PET-MAD, first guess at the structure, which DFT may not use (16 atoms): 14 s on 4 vCPUs (Intel Xeon).", "r²SCAN single point, 2 runs (16 atoms): 41 s (120 k-points, light settings) and 58 s (32 k-points, spin-polarised) on 4 vCPUs (Intel Xeon).", "r²SCAN single point, 3 runs (16 atoms): from 22 s (120 k-points, spin-polarised, light settings) to 56 s (864 k-points) on 16 vCPUs (Intel Xeon), summing to 2.0 min.", "r²SCAN relaxation, 2 runs (16 atoms, 5 steps): 33 s (144 k-points) and 2.0 min (864 k-points) on 16 vCPUs (Intel Xeon).", "r²SCAN single point with band energies (16 atoms, 180 k-points, bands at 148 k-points): 78 s on 16 vCPUs (Intel Xeon).", "Together these used 1.7 vCPU-hours."]}}